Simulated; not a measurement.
{"formula": "MnRh2", "space_group": "Pnma", "property": "plasma frequency and Fermi velocity", "method": {"name": "r²SCAN", "program": "The DFT code and BoltzTraP2 26.3.1", "known_error": "In our tests on 28 metals, its plasma frequencies missed the measured ones by 13% in the median and were mostly too high, most of all in the magnets Fe and FeSn, at 1.7 and 2.6 times the measured."}, "notes": ["BoltzTraP2 interpolated the bands from 1443 irreducible k-points. The sums over the Fermi surface are at 300 K, without spin–orbit coupling. The plasma frequency is Drude's, unscreened. All electrons are taken to have one mean free path λ, which isn't calculated. Correlations that make electrons heavier are left out.", "These are the figures of the magnetic order that is given, and can change much with that order.", "The remaining notes are on the crystal's structure and ground state.", "r²SCAN can give a metal moments that are too large, or that the real one lacks, and can choose the wrong order.", "r²SCAN's large moments on Mn made several metals' volumes over 5% too large in our tests."], "structure": {"cell": {"a": 5.351, "b": 3.848, "c": 7.991}, "sites": [["Mn", "4c", 0.1324, 0.25, 0.0892], ["Rh", "4c", 0.1158, 0.25, 0.7538], ["Rh", "4c", 0.1322, 0.25, 0.4174]], "relaxed_in": "r²SCAN", "starting_structure": "a calculated one from the Alexandria database"}, "values": {"plasma_frequency_eV": 3.14, "rms_fermi_velocity_1e5_m_per_s": 2.31, "resistivity_times_mean_free_path_1e-16_ohm_m2": 12.6, "lowest_plasma_frequency_eV": 2.06, "highest_plasma_frequency_eV": 3.73, "resistivity_times_mean_free_path_along_best_axis_1e-16_ohm_m2": 9.98, "resistivity_times_mean_free_path_along_worst_axis_1e-16_ohm_m2": 25.7}, "ground_state": {"method": "r²SCAN", "program": "dft", "energy_above_hull_meV_per_atom": 18, "magnetic_order": "antiferromagnetic"}, "notes_on_the_results": {"notes": ["The plasma frequency is 3.73 eV along a, 3.38 along b and 2.06 along c, with a root mean square of 3.14. On their own k-mesh, these sums have 0.97 states per eV and atom at the Fermi level.", "The resistivity times λ is 9.98 × 10⁻¹⁶ Ω m² along a, 10.1 along b and 25.7 along c, with a harmonic mean of 12.6."]}, "run_times": {"this_property": ["r²SCAN single point with band energies, 11 runs (12 atoms, 550 k-points, spin-polarised): from 31 s (bands at 90 k-points) to 96 s (bands at 361 k-points) on 16 vCPUs, summing to 11 min.", "BoltzTraP2, band interpolation and Boltzmann transport, 4 runs (12 atoms, 22 bands): from 6 s (224 irreducible k-points) to 19 s (1,443 irreducible k-points) on 4 vCPUs (AMD EPYC), summing to 41 s.", "Together these used 3.1 vCPU-hours."]}}